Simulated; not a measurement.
{"formula": "Ni2MnGa", "space_group": "I4/mmm", "property": "surface energy and work function", "of": {"face": "(0 0 1)", "termination": "half a plane of MnGa, with 2 Ni at 1.59 Å beneath it as cut"}, "method": {"name": "r²SCAN on a slab", "program": "dft", "known_error": "In our r²SCAN tests on four faces of Fe and Ni, work functions were 0.25 to 1.0 eV too low, and Fe's mean surface energy matched measurement; other magnets' are untested."}, "notes": ["The slab was started in the crystal's magnetic order, and no other was tried at the face.", "The surface stress is rough: in our test on one face of a metal, it went from 0.8 to 1.9 N/m with the mesh and the thickness.", "The moments are sizes, for each element's outermost atoms, however deep those lie. Each is within a sphere whose radius is about 0.4 of its atom's shortest bond, so a change in that bond at the face changes the value by that alone.", "The cut leaves half of one plane on each side, and a face that ends in a whole plane can have very different values.", "The cut breaks 26.6 Ni–Ga (2.51 Å), 26.6 Ni–Mn (2.51 Å) and 13.3 Mn–Ga (2.74 Å) bonds per nm², for the two new faces together.", "The slab is bare and stoichiometric. A learned potential (PET-OMat) chose its cut and starting positions, from which r²SCAN relaxed it. A reconstruction may have been missed, and no other thickness was tried.", "The remaining notes are on the crystal's structure and ground state.", "r²SCAN can give a metal moments that are too large, or that the real one lacks, and can choose the wrong order."], "values": {"surface_energy_J_per_m2": 2.18, "work_function_eV": 4.07, "tensile_surface_stress_averaged_over_directions_N_per_m": 1.8, "outer_atoms_move_out_from_slab_middle_A": {"Mn": -0.15, "Ga": -0.29}, "moment_within_spheres_of_topmost_atoms_μB": {"Mn": 4.01, "Ni": 0.54}, "their_moment_within_spheres_in_the_crystal_μB": {"Mn": 3.62, "Ni": 0.59}}, "structure": {"cell": {"a": 3.88, "c": 6.371}, "sites": [["Ni", "4d", 0, 0.5, 0.25], ["Mn", "2a", 0, 0, 0], ["Ga", "2b", 0, 0, 0.5]], "relaxed_in": "r²SCAN", "starting_structure": "a calculated one from the Materials Project", "slab": {"atoms": 32, "thickness_A": 12.7, "surface_cell": {"a": 5.49, "b": 5.49, "gamma": 90.0}}}, "ground_state": {"method": "r²SCAN", "program": "dft", "energy_above_hull_meV_per_atom": 0, "magnetic_order": "ferromagnetic"}, "notes_on_the_results": {"notes": ["Another cut of this face gives 2.13 J/m², as the mean of its two sides."]}, "run_times": {"this_property": ["The learned potential PET-OMat, first guess at the structure, which DFT may not use (4 atoms): 9 s on 4 vCPUs (AMD EPYC).", "The learned potential PET-OMat, screening and relaxations of candidate slabs, 3 runs (at most 96 atoms): from 22 s (1 face) to 74 s (13 faces) on 16 vCPUs, summing to 2.0 min.", "r²SCAN relaxation in a fixed cell, 5 runs (spin-polarised, cell with vacuum, 4 steps): from 41 s (16 atoms, 100 k-points) to 77 s (32 atoms, 50 k-points) on 16 vCPUs (AMD EPYC), summing to 5.0 min.", "r²SCAN single point (24 atoms, 130 k-points, spin-polarised, cell with vacuum): 5 s on one H100 GPU.", "r²SCAN single point, 3 runs (4 atoms, spin-polarised): from 57 s (4,116 k-points) to 1.7 min (3,920 k-points) on 4 vCPUs, summing to 4.0 min.", "r²SCAN single point, 6 runs (spin-polarised): from 30 s (16 atoms, 196 k-points, cell with vacuum) to 2.0 min (32 atoms, 112 k-points, cell with vacuum) on 16 vCPUs (AMD EPYC), summing to 8.3 min.", "Together these used 4.3 vCPU-hours and 5 s of an H100.", "These runs were for 5 cuts of its faces together."]}}